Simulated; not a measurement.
{"formula": "SrCoF4", "space_group": "P2_1", "property": "magnetic ordering temperature, exchange couplings and magnons", "method": {"name": "r²SCAN+U (U = 2.3 eV on Co) fit to collinear orders' energies, with a classical Monte Carlo", "program": "The DFT code and UppASD 6.0.2", "known_error": "On oxides and fluorides with a U it was mostly too low, and came within a quarter of the measured ordering temperature for 7 of 9 in our first test but only 1 of 11 in a second, where it gave 0.1 to 2 times the measured one, and it was far too high for a ferromagnetic iodide."}, "notes": ["The couplings are from the energies of collinear orders, with the relaxed crystal held. 14 runs were made, in cells of up to 48 atoms. The k-meshes have 18 to 36 points.", "The magnons are from linear spin-wave theory without anisotropy.", "The Curie–Weiss temperature is much rougher than an ordering temperature, and can have the wrong sign where couplings compete.", "A coupling's neighbours are the number of such pairs that an atom of its first site has, on average.", "With the same couplings, quantum spins S would have mean-field and Curie–Weiss temperatures (S + 1)/S times as large as these classical ones.", "With a U the couplings and magnons may still be too strong. Classical spins order too low, which can hide that in the temperature.", "The remaining notes are on the crystal's structure and ground state.", "In our tests on five chlorides and bromides, the gap in r²SCAN with a U was up to 1.5 eV too narrow. We have tested no fluoride, whose gap may be several eV too narrow.", "r²SCAN+U can choose the wrong magnetic order, or give one to a crystal that really has none.", "With a U, an order of the d orbitals can distort a crystal far more than it really does."], "caution": "Some of these results are doubtful; see the notes after them.", "values": {"neel_temperature_K": 28, "mean_field_temperature_K": 82, "curie_weiss_temperature_K": -83, "model_keeps_the_order": true, "magnon_bandwidth_meV": 14, "fastest_magnon_speed_km_per_s": 7.6, "slowest_magnon_speed_km_per_s": 0.37, "mean_spins_with_what_they_induce_μB": {"Co": 3.0}, "chief_couplings": [{"pair": "Co–Co", "distance_Å": 3.78, "neighbours": 2, "spins": "opposed", "J_meV": -2.4}, {"pair": "Co–Co", "distance_Å": 4.04, "neighbours": 2, "spins": "opposed", "J_meV": -8.3}, {"pair": "Co–Co", "distance_Å": 5.5, "neighbours": 2, "spins": "parallel", "J_meV": -0.1}, {"pair": "Co–Co", "distance_Å": 5.56, "neighbours": 2, "spins": "parallel", "J_meV": -0.01}, {"pair": "Co–Co", "distance_Å": 5.88, "neighbours": 2, "spins": "parallel", "J_meV": 0.01}, {"pair": "Co–Co", "distance_Å": 5.9, "neighbours": 2, "spins": "opposed", "J_meV": 0.01}]}, "structure": {"cell": {"a": 4.036, "b": 5.639, "c": 7.531, "beta": 104.96}, "sites": [["Sr", "2a", 0.1596, 0, 0.3177], ["Co", "2a", 0.4114, 0.0566, 0.8269], ["F", "2a", 0.0881, 0.5776, 0.1734], ["F", "2a", 0.2921, 0.255, 0.5904], ["F", "2a", 0.335, 0.7638, 0.6696], ["F", "2a", 0.4681, 0.4007, 0.9251]], "relaxed_in": "r²SCAN+U (U = 2.3 eV on Co)", "starting_structure": "a calculated one from the Open Quantum Materials Database"}, "ground_state": {"method": "r²SCAN+U", "program": "dft", "energy_above_hull_meV_per_atom": 28, "magnetic_order": "antiferromagnetic"}, "notes_on_the_results": {"notes": ["They are fitted to E = −Σ J e·e over pairs of unit vectors, so a positive J favours parallel spins. There are 7 couplings, out to 5.9 Å, which take in those of longer bonds. Of the couplings, 1 is too small to tell from none, and taken as none. The fit misses the energies by 0.00 meV per spin, where those energies span 21 meV per spin.", "All of one atom's couplings add up to: Co +21.2 meV. In such a sum each counts as positive where it favours this order. In the model, parallel spins lie 21 meV per spin above this order, with the structure held.", "In the model this order is stable against every small turn, so no spiral, canting or other order lies lower.", "In one direction its order has next to no stiffness, since its layers or chains are hardly coupled or since couplings cancel, and a lone layer or chain of such spins never quite orders. So the Monte Carlo's figure is only an estimate: the temperature at which the order spreads across the finite sample that was simulated, or across one of its layers. Whether and where the real crystal orders would depend on its anisotropy and on quantum fluctuations, which are left out.", "The remaining notes are on the crystal's structure and ground state.", "The crystal's relaxation began in space group Cmc2_1 with 12 atoms in the primitive cell, and didn't keep that symmetry."]}, "run_times": {"this_property": ["r²SCAN+U single point, 14 runs (spin-polarised): from 9 s (24 atoms, 36 k-points) to 1.8 min (48 atoms, 20 k-points) on 16 vCPUs, summing to 8.8 min.", "UppASD, classical Heisenberg Monte Carlo temperature scan with the model's ground state and spin waves (4 spins and 24 couplings per cell, supercells of some thousands of spins): 43 s on 16 vCPUs (AMD EPYC).", "Together these used 2.5 vCPU-hours."]}}